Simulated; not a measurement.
{"formula": "SrTe2", "space_group": "C2/c", "property": "electric field gradients and quadrupole couplings", "method": {"name": "r²SCAN+rVV10", "program": "dft", "known_error": "In our tests on 74 crystals, 83 quadrupole couplings of various elements lay typically 10% from the measured ones, and within 25% four times in five, though small ones can be far off."}, "notes": ["The gradients are for atoms at rest. Vzz is the tensor's principal value of largest size. A coupling is the size of eQVzz/h, for the isotope's tabulated quadrupole moment Q (Stone, IAEA, INDC(NDS)-0833, 2021).", "Spin–orbit coupling is left out, which can move the gradients at and beside Te. In our tests it moved some heavy elements' by next to nothing, and Bi's in Bi₂Se₃ by over half."], "caution": "Some of these results are doubtful; see the notes after them.", "structure": {"cell": {"a": 10.645, "b": 5.048, "c": 9.341, "beta": 120.32}, "sites": [["Sr", "4e", 0, 0.1171, 0.25], ["Te", "8f", 0.1528, 0.387, 0.0374]], "relaxed_in": "r²SCAN+rVV10", "starting_structure": "a guess, made by putting other elements into a known structure and scaling its cell"}, "values": {"sites": {"Sr": {"Vzz_1e21_V_per_m2": 0.69, "asymmetry": 0.87, "Vzz_axis": "at 81° to its shortest bond (to Te)", "isotope": "87Sr", "quadrupole_coupling_size_MHz": 5.08, "highest_NQR_line_MHz": 0.792}, "Te": {"Vzz_1e21_V_per_m2": 75.4, "asymmetry": 0.13}}}, "ground_state": {"method": "r²SCAN+rVV10", "program": "dft", "energy_above_hull_meV_per_atom": 69, "magnetic_order": "none"}, "notes_on_the_results": {"notes": ["Where the asymmetry is near 1, Vzz's sign and axis say little.", "The remaining notes are on the crystal's structure and ground state.", "Another structure of this formula, one built by analogy with a form of BaTe₂, in space group I4/mcm, lies 57 meV per atom below the crystal.", "In r²SCAN+rVV10, a gap as narrow as this crystal's is often half the real one, or less."]}, "run_times": {"this_property": ["r²SCAN+rVV10 single point with electric field gradients (6 atoms, 192 k-points): 22 s on 4 vCPUs (Intel Xeon)."]}}